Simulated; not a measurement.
{"formula": "K2YInCl6", "space_group": "R3", "property": "band gap", "method": {"name": "HSE06, without phonons or spin–orbit coupling, but for the values that name the coupling", "program": "dft"}, "notes": ["Coordinates of k are in the reciprocal axes of the conventional cell."], "values": {"band_gap_eV": 4.49, "gap_type": "direct", "valence_top_at": "zone-boundary point k = (0, 0, 1.5)", "conduction_bottom_at": "zone-boundary point k = (0, 0, 1.5)", "least_direct_gap_eV": 4.49, "band_gap_with_spin_orbit_eV": 4.44}, "structure": {"cell": {"a": 7.656, "c": 19.005}, "sites": [["K", "3a", 0, 0, 0], ["K", "3a", 0, 0, 0.4847], ["Y", "3a", 0, 0, 0.6996], ["In", "3a", 0, 0, 0.2119], ["Cl", "9b", 0.0214, 0.3988, 0.439], ["Cl", "9b", 0.0683, 0.6805, 0.2795]], "relaxed_in": "r²SCAN+rVV10", "starting_structure": "a calculated one from the Alexandria database"}, "ground_state": {"method": "r²SCAN+rVV10", "program": "dft", "energy_above_hull_meV_per_atom": 66, "band_gap_eV": 3.85, "magnetic_order": "none"}, "notes_on_the_results": {"notes": ["The gap with spin–orbit coupling is HSE06's, less the 0.05 eV that the coupling takes from the gap in r²SCAN on this structure."], "on_the_method": {"known_error": "In our tests on ten ionic halides to which it gave 4 to 6 eV, HSE06 was 1.1 to 2.6 eV narrower than the measured band gap."}}, "run_times": {"this_property": ["HSE06 single point with band energies (10 atoms, 16 k-points, bands at 2 k-points): 24 s on 16 vCPUs (Intel Xeon).", "r²SCAN single point, 2 runs (10 atoms): 8 s (3×3×3 k-mesh) and 14 s (5×5×5 k-mesh) on 4 vCPUs (Intel Xeon).", "r²SCAN single point with band energies, 2 runs (10 atoms, 3×3×3 k-mesh): 5 s (bands at 10 k-points) and 11 s (bands at 42 k-points) on 4 vCPUs (AMD EPYC).", "r²SCAN+SOC single point with band energies (10 atoms, 3×3×3 k-mesh, with a search for the band edges over many further k-points): 17 s on 16 vCPUs (Intel Xeon).", "Together these used 13 vCPU-minutes.", "Of these, the runs added for a study of the band edges with spin–orbit coupling (methods run: r²SCAN, r²SCAN+SOC) used 7.1 vCPU-minutes.", "A calculation may also rest on runs that weren't added for it."]}}